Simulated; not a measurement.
{"formula": "InPS4", "space_group": "I-4", "property": "point defect", "of": {"defect": "F on S's site"}, "method": {"name": "HSE06 supercell at one k-point, with the atoms held where r²SCAN left them after a search in PBEsol, and corrected for its size", "program": "VASP 6.6.1, with our DFT code for the band gap and the permittivities, and pydefect 0.10.1 for the correction", "known_error": "Twenty donors' levels were 0.13 eV from measured ones on average, but the eight deeper than 0.1 eV were 0.3 off and the worst 1.2."}, "notes": ["Charges from +1 to −1 were calculated, in a supercell of 48 atoms whose images lie 11.5 Å apart. There, at one mean-value k-point, away from Γ, VASP relaxed ten defect structures with PBEsol, and then, with r²SCAN, the best at each charge that the defect held. A relaxation stops, often at its first step in the second functional, once it is predicted to gain under 4 meV more in the first or 8 meV in the second, and that gain is counted. One that runs out of steps may have up to 50 meV left. The size correction (after Kumagai and Oba) uses a static permittivity of 7.6 to 10.1 by axis.", "Only the nearest neighbours are listed, so longer bonds may be left out.", "The remaining notes are on the crystal's structure and ground state.", "The gap in r²SCAN is typically 20 to 30% too narrow, by our tests."], "caution": "Some of these results are doubtful; see the notes after them.", "structure": {"cell": {"a": 5.757, "c": 9.043}, "sites": [["In", "2a", 0, 0, 0], ["P", "2c", 0, 0.5, 0.25], ["S", "8g", 0.1953, 0.2688, 0.3693]], "relaxed_in": "r²SCAN", "starting_structure": "a measured one from the Crystallography Open Database"}, "values": {"host_band_gap_eV": 3.5, "stable_charges": [1, -1], "transition_levels": [{"charges": "+1/-1", "above_valence_band_eV": 2.16, "below_conduction_band_eV": 1.34}]}, "ground_state": {"method": "r²SCAN", "program": "our DFT code", "energy_above_hull_meV_per_atom": 0, "magnetic_order": "none"}, "notes_on_the_results": {"notes": ["VASP then ran HSE06 on three of the defect's structures and on the perfect cell, with the atoms held. Those are the states that were stable in r²SCAN or might become so, and the hybrid hasn't tested any other charge. The valence-band top is the perfect cell's highest level, moved by r²SCAN's step from its k-point to the true top, and the gap of 3.5 eV is HSE06's by our DFT code.", "As the Fermi level rises through the gap, the defect's charge goes from +1 to −1. (+1/−1) lies 2.16 eV above the valence-band top and 1.34 eV below the conduction-band bottom. It takes more than one electron at once (negative U), and there the charge 0 lies 0.37 eV higher.", "Counting from the valence-band top, the study from r²SCAN's energies, in the same gap, has (+1/−1) at 2.06 eV.", "At a charge of +1, it has 1 P at 1.60 Å, where S had 1 P at 2.05 Å and 1 In at 2.50 Å (of which 1 In is now 3.74 Å away), and lies 0.6 Å off the site, and one In atom has moved 1.2 Å away from the defect's site. At a charge of −1, it has 1 In at 1.98 Å, where S had 1 P at 2.05 Å and 1 In at 2.50 Å (of which 1 P is now 2.87 Å away), and lies 1.2 Å off the site.", "HSE06 often makes so wide a gap too narrow, by a few tenths of an eV or, in the widest, by over 2 eV, so levels may lie further from one edge or both than is given, and one just inside the true gap may be missed.", "The remaining notes are on the crystal's structure and ground state.", "Learned potentials relaxed some other structures of this formula and put them higher, and DFT didn't calculate them, so one may still be lower."]}, "run_times": {"this_property": ["Our DFT code, r²SCAN single point (6 atoms, 4×4×4 k-mesh): 6 s on 4 vCPUs (AMD EPYC).", "Our DFT code, HSE06 single point with band energies (6 atoms, 4×4×4 k-mesh, bands at 1 k-point): 15 s on 16 vCPUs (AMD EPYC).", "Our DFT code, r²SCAN single point with band energies (6 atoms, 5×5×5 k-mesh, bands at 4 k-points): 7 s on 4 vCPUs (AMD EPYC).", "Our DFT code, r²SCAN DFPT Γ-point phonons, permittivity and Born charges with their ground state (6 atoms, 5×5×5 k-mesh, further k-points of its own for the field's response): 17 s on 16 vCPUs (AMD EPYC).", "pydefect, finite-size charge corrections, 11 runs: 2 s each on 4 vCPUs (AMD EPYC), summing to 22 s.", "Its runs, timed or not, include those on the perfect crystal, and the semilocal search for the defect's structures."]}}